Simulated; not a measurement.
{"material": "amorphous Y₀.₇Nb₀.₃O₁.₈ on In₂AsP", "family": "amorphous insulators on silicon, germanium and other cubic channels", "design": {"channel": "In2AsP", "host": "Y", "guest": "Nb", "share": 0.3, "nitrogen": 0}, "what": "one periodic stack of amorphous Y₀.₇Nb₀.₃O₁.₈ and In₂AsP(001), with two interfaces", "formula": "In48Nb15Y35As20O102P20", "method": "A stack is periodic, with two abrupt interfaces on In₂AsP(001), and has no native oxide, interlayer, hydrogen or fixed charge. Both of the channel's faces end in In. The insulator has just enough extra anions to take the electrons of the faces' cut bonds. The channel is an unstrained, ordered cell of eight atoms, and not a random alloy. The insulator was melted and quenched between the faces by the learned potential PET-MAD, with every mass set to 25 u, under restraints that keep the channel whole, its back bonds free of anions, the anions apart and the film unpolarised. Then r²SCAN relaxed it for up to about eight steps at one k-point, with the channel's inner planes held, and lined up the two sides by the potentials at their atoms. The insulator's edges are medians over 6 cells of the glass alone, which PET-MAD quenched and r²SCAN relaxed. They are from PBE0 with 1/ε∞ of exact exchange, in one snapshot of PET-MAD's zero-point and 300 K vibrations. The channel's edges are HSE06's at r²SCAN's lattice, with the valence edge raised as spin–orbit coupling raises r²SCAN's. The code is our DFT code, but for the channel's lattice and spin–orbit shift and the glass's ε∞, which are VASP's.", "check_against_measurements": {"summary": "This method failed its check, against internal photoemission from one group on 12 channels and photoemission from seven groups on silicon. Between channels, a change in the insulator's conduction edge over the channel's valence edge was 0.68 eV off (root mean square), where 0.5 was allowed and predicting no change gives 0.70. A change of insulator was 0.69 eV off for electrons, against 0.64, and 0.87 for holes, against 0.92. Without silica, both were about twice as far off as predicting no change. Against internal photoemission, the conduction edges of insulators other than silica lay 0.5 eV too low on silicon, on average, and 0.5 eV too high on germanium. Barriers for holes were 0.7 eV too high on average, and Al₂O₃'s and HfO₂'s on silicon 0.9 to 2.3 eV too high. Nine of the alloy channels weren't compared, SiGe among them. The channel's gap, which the barrier for electrons subtracts, is unchecked, as are the density, the permittivity and the bonds.", "properties": {}}, "caveats": ["The potential feels no long-range field, and it sets where the ions near the interface end up, and so the interface's dipole. Melting eight pairs again in r²SCAN moved their mean barriers by up to 0.7 eV, and the standard errors leave that out.", "A stack has a gap if r²SCAN gives it over 0.3 eV at its one k-point. The others are averaged in, and the mean is unsound if they are the majority.", "By our own rule, a cell is partly crystallised if its cations' strongest Bragg peak is over half a perfect crystal's. Glassy ones have 0.15 to 0.4 of it, and some lie between.", "The hybrid's gaps of these glasses can miss those of real films by about 2 eV either way. Silica's is 9.9 eV against a measured 8.9 (Afanas'ev and Stesmans, 2000)."], "this_stack": {"electron_barrier_ev": 2.435, "hole_barrier_ev": 2.239, "r2scan_gap_at_one_k_point_ev": 1.417}, "mean_of_all_stacks": {"electron_barrier_ev": 2.552, "hole_barrier_ev": 2.122, "percent_with_a_gap": 100.0}, "partly_crystallised": false, "strongest_bragg_peak_of_the_cations": 0.219, "mean_atom_of_the_channel_faces": {"bonds_to_insulator_anions": 2.312, "bonds_to_insulator_cations": 0.0, "bonds_along_the_face": 0.0, "share_with_under_four_bonds": 0.0}, "largest_force_left_ev_angstrom": 0.531, "quench_ps": 13.8, "structure_from_learned_potential": {"lattice_angstrom": [[12.012, 0.0, 0.0], [0.0, 12.012, 0.0], [0.0, 0.0, 32.381]], "sites_fractional": [["In", 0.004, 0.0423, 0.4798], ["In", 0.2284, 0.232, 0.4518], ["In", 0.9897, 0.4795, 0.4458], ["In", 0.2672, 0.7915, 0.4572], ["In", 0.5266, 0.9576, 0.4825], ["In", 0.7582, 0.2361, 0.4602], ["In", 0.5085, 0.5079, 0.486], ["In", 0.8071, 0.8015, 0.461], ["P", 0.1364, 0.3759, 0.4071], ["As", 0.3925, 0.1122, 0.4256], ["P", 0.1195, 0.8973, 0.4187], ["As", 0.3859, 0.6245, 0.4262], ["P", 0.6192, 0.378, 0.4258], ["As", 0.8843, 0.1114, 0.4142], ["P", 0.6338, 0.8721, 0.4213], ["As", 0.8799, 0.6386, 0.4115], ["In", 0.001, 0.2455, 0.3685], ["In", 0.2514, 0.0069, 0.3722], ["In", 0.0193, 0.7638, 0.3695], ["In", 0.2617, 0.5142, 0.3703], ["In", 0.5038, 0.2525, 0.3754], ["In", 0.7443, 0.9991, 0.3701], ["In", 0.507, 0.746, 0.3735], ["In", 0.7378, 0.4959, 0.3736], ["P", 0.125, 0.125, 0.3246], ["As", 0.375, 0.375, 0.3246], ["P", 0.125, 0.625, 0.3246], ["As", 0.375, 0.875, 0.3246], ["P", 0.625, 0.125, 0.3246], ["As", 0.875, 0.375, 0.3246], ["P", 0.625, 0.625, 0.3246], ["As", 0.875, 0.875, 0.3246], ["In", 0.004, 0.0, 0.2782], ["In", 0.246, 0.25, 0.2782], ["In", 0.004, 0.5, 0.2782], ["In", 0.246, 0.75, 0.2782], ["In", 0.504, 0.0, 0.2782], ["In", 0.746, 0.25, 0.2782], ["In", 0.504, 0.5, 0.2782], ["In", 0.746, 0.75, 0.2782], ["P", 0.125, 0.375, 0.2318], ["As", 0.375, 0.125, 0.2318], ["P", 0.125, 0.875, 0.2318], ["As", 0.375, 0.625, 0.2318], ["P", 0.625, 0.375, 0.2318], ["As", 0.875, 0.125, 0.2318], ["P", 0.625, 0.875, 0.2318], ["As", 0.875, 0.625, 0.2318], ["In", 0.004, 0.25, 0.1855], ["In", 0.246, 0.0, 0.1855], ["In", 0.004, 0.75, 0.1855], ["In", 0.246, 0.5, 0.1855], ["In", 0.504, 0.25, 0.1855], ["In", 0.746, 0.0, 0.1855], ["In", 0.504, 0.75, 0.1855], ["In", 0.746, 0.5, 0.1855], ["P", 0.125, 0.125, 0.1391], ["As", 0.375, 0.375, 0.1391], ["P", 0.125, 0.625, 0.1391], ["As", 0.375, 0.875, 0.1391], ["P", 0.625, 0.125, 0.1391], ["As", 0.875, 0.375, 0.1391], ["P", 0.625, 0.625, 0.1391], ["As", 0.875, 0.875, 0.1391], ["In", 0.0017, 0.0047, 0.0902], ["In", 0.2484, 0.2478, 0.0937], ["In", 0.996, 0.5065, 0.0892], ["In", 0.2368, 0.753, 0.0914], ["In", 0.4998, 0.0071, 0.0951], ["In", 0.742, 0.2625, 0.0899], ["In", 0.502, 0.5063, 0.0928], ["In", 0.7504, 0.7437, 0.0912], ["P", 0.1261, 0.3726, 0.0486], ["As", 0.3847, 0.134, 0.0457], ["P", 0.1157, 0.8743, 0.0415], ["As", 0.3704, 0.6289, 0.0469], ["P", 0.6255, 0.3986, 0.0417], ["As", 0.8855, 0.1497, 0.042], ["P", 0.6178, 0.8765, 0.0527], ["As", 0.8725, 0.6331, 0.0343], ["In", 0.0542, 0.2367, 0.9932], ["In", 0.259, 0.9945, 0.0037], ["In", 0.9751, 0.7891, 0.9836], ["In", 0.2598, 0.4789, 0.003], ["In", 0.4908, 0.2858, 0.9983], ["In", 0.7464, 0.0035, 0.0147], ["In", 0.4766, 0.7817, 0.004], ["In", 0.7053, 0.5486, 0.9863], ["O", 0.6247, 0.0952, 0.5799], ["O", 0.2139, 0.2736, 0.8691], ["O", 0.4441, 0.8961, 0.8356], ["O", 0.1318, 0.9412, 0.8062], ["O", 0.1073, 0.6934, 0.7531], ["Y", 0.5133, 0.0585, 0.8034], ["Y", 0.3986, 0.4501, 0.578], ["O", 0.1749, 0.521, 0.7153], ["O", 0.3539, 0.8471, 0.6843], ["Nb", 0.8952, 0.7077, 0.8755], ["O", 0.1025, 0.9608, 0.5231], ["O", 0.0217, 0.7441, 0.8413], ["O", 0.1346, 0.3073, 0.6888], ["Y", 0.7566, 0.9081, 0.9217], ["O", 0.7454, 0.0942, 0.9013], ["O", 0.7488, 0.6712, 0.5839], ["Y", 0.3734, 0.3446, 0.7643], ["O", 0.4292, 0.1215, 0.936], ["Y", 0.0707, 0.4048, 0.8806], ["O", 0.7428, 0.305, 0.7474], ["O", 0.8692, 0.1573, 0.5106], ["O", 0.5872, 0.6753, 0.9742], ["O", 0.8707, 0.7308, 0.9325], ["O", 0.3722, 0.7073, 0.9201], ["O", 0.605, 0.2712, 0.9472], ["O", 0.6107, 0.6957, 0.7727], ["O", 0.8476, 0.1043, 0.6005], ["Y", 0.7569, 0.9294, 0.7464], ["Y", 0.3355, 0.1567, 0.6241], ["Y", 0.562, 0.1583, 0.6995], ["Y", 0.0732, 0.398, 0.7527], ["O", 0.4977, 0.6856, 0.6371], ["Nb", 0.0407, 0.6218, 0.6898], ["O", 0.2659, 0.334, 0.6157], ["O", 0.5717, 0.485, 0.6073], ["Y", 0.1826, 0.1429, 0.8266], ["Nb", 0.2895, 0.8926, 0.819], ["O", 0.0253, 0.0963, 0.857], ["O", 0.5386, 0.4593, 0.7445], ["O", 0.0174, 0.6259, 0.5686], ["O", 0.8742, 0.9188, 0.5028], ["O", 0.9889, 0.2337, 0.7553], ["O", 0.001, 0.2942, 0.5944], ["O", 0.7935, 0.387, 0.624], ["O", 0.6702, 0.5844, 0.5034], ["Nb", 0.3349, 0.9685, 0.7225], ["O", 0.3332, 0.5775, 0.7827], ["O", 0.2407, 0.7758, 0.8526], ["O", 0.1021, 0.1938, 0.4911], ["Y", 0.1045, 0.9034, 0.6438], ["O", 0.3105, 0.8307, 0.765], ["O", 0.1476, 0.7137, 0.5013], ["O", 0.3609, 0.3775, 0.6987], ["Y", 0.7601, 0.0379, 0.5407], ["O", 0.4965, 0.9804, 0.7282], ["O", 0.495, 0.424, 0.8136], ["O", 0.9109, 0.6037, 0.652], ["Y", 0.858, 0.1657, 0.8559], ["O", 0.3381, 0.537, 0.6448], ["Y", 0.7828, 0.4091, 0.6916], ["O", 0.354, 0.3619, 0.9695], ["O", 0.4884, 0.0604, 0.6451], ["O", 0.4079, 0.0772, 0.5637], ["O", 0.0873, 0.462, 0.5063], ["Y", 0.8249, 0.7653, 0.6432], ["Nb", 0.6399, 0.3478, 0.6069], ["O", 0.9275, 0.0222, 0.7344], ["O", 0.5085, 0.6396, 0.8393], ["Nb", 0.1342, 0.5898, 0.5345], ["O", 0.5208, 0.2259, 0.766], ["Y", 0.1248, 0.142, 0.7164], ["Y", 0.3069, 0.7103, 0.6183], ["O", 0.5347, 0.0838, 0.8702], ["O", 0.6469, 0.9453, 0.7973], ["Y", 0.4222, 0.9462, 0.9057], ["Y", 0.5204, 0.2112, 0.5349], ["Nb", 0.5962, 0.1337, 0.9227], ["O", 0.2534, 0.57, 0.5687], ["O", 0.1634, 0.9557, 0.7146], ["O", 0.4851, 0.2828, 0.5987], ["O", 0.4661, 0.5993, 0.5414], ["O", 0.6334, 0.1098, 0.493], ["Y", 0.5128, 0.5155, 0.678], ["Y", 0.9527, 0.4752, 0.6074], ["Y", 0.2803, 0.6828, 0.7236], ["Y", 0.0635, 0.9181, 0.8708], ["O", 0.6049, 0.9, 0.5393], ["O", 0.2128, 0.256, 0.7704], ["Nb", 0.4931, 0.5819, 0.7834], ["Y", 0.5402, 0.7997, 0.6862], ["O", 0.4181, 0.8532, 0.5869], ["Y", 0.5622, 0.724, 0.5741], ["Nb", 0.7939, 0.5951, 0.5358], ["O", 0.1062, 0.3309, 0.9433], ["Nb", 0.5318, 0.9785, 0.597], ["O", 0.8576, 0.9186, 0.977], ["O", 0.9401, 0.5205, 0.7257], ["O", 0.3284, 0.0398, 0.7835], ["O", 0.974, 0.7727, 0.6919], ["O", 0.6888, 0.3003, 0.8387], ["Y", 0.975, 0.2994, 0.5227], ["Y", 0.7729, 0.6467, 0.7477], ["Y", 0.026, 0.8567, 0.7558], ["O", 0.592, 0.8291, 0.8993], ["Y", 0.7763, 0.4624, 0.8673], ["O", 0.2242, 0.0233, 0.6139], ["Y", 0.5482, 0.6492, 0.9091], ["O", 0.8823, 0.6996, 0.5093], ["O", 0.099, 0.5084, 0.6457], ["O", 0.1716, 0.7146, 0.6676], ["O", 0.6831, 0.5187, 0.9224], ["Y", 0.2697, 0.9469, 0.5537], ["O", 0.7523, 0.6806, 0.855], ["O", 0.1779, 0.5706, 0.8839], ["O", 0.8872, 0.3593, 0.4687], ["O", 0.3655, 0.8935, 0.4944], ["O", 0.8835, 0.8861, 0.8752], ["O", 0.9343, 0.5552, 0.8791], ["O", 0.945, 0.8624, 0.6083], ["O", 0.7199, 0.0911, 0.713], ["O", 0.6178, 0.3182, 0.6688], ["Y", 0.2683, 0.2316, 0.9306], ["Nb", 0.218, 0.6845, 0.9201], ["Y", 0.6129, 0.7962, 0.8301], ["O", 0.8022, 0.1219, 0.7937], ["O", 0.3153, 0.1121, 0.6975], ["O", 0.6266, 0.8724, 0.6239], ["O", 0.6936, 0.5617, 0.6945], ["O", 0.0414, 0.0903, 0.6549], ["O", 0.0943, 0.4605, 0.8134], ["Nb", 0.6367, 0.361, 0.7903], ["O", 0.9039, 0.3324, 0.8719], ["O", 0.8701, 0.4641, 0.5458], ["Nb", 0.2317, 0.4164, 0.664], ["O", 0.6289, 0.0192, 0.9618], ["O", 0.2648, 0.0021, 0.8685], ["Nb", 0.939, 0.1868, 0.6316], ["O", 0.722, 0.8002, 0.7002], ["O", 0.1751, 0.8111, 0.5865], ["Y", 0.1561, 0.6268, 0.8171], ["O", 0.4335, 0.3697, 0.5169], ["O", 0.858, 0.7969, 0.7714], ["O", 0.67, 0.3103, 0.5525], ["O", 0.1703, 0.1161, 0.9704], ["Nb", 0.8494, 0.1638, 0.7423], ["O", 0.1911, 0.6071, 0.9676], ["O", 0.7204, 0.4934, 0.7976], ["O", 0.1093, 0.8033, 0.9282], ["O", 0.4594, 0.6509, 0.7217], ["O", 0.8791, 0.2426, 0.682], ["Y", 0.0082, 0.8217, 0.5469], ["O", 0.3757, 0.8957, 0.971]]}, "structure_after_r2scan": {"lattice_angstrom": [[12.012, 0.0, 0.0], [0.0, 12.012, 0.0], [0.0, 0.0, 32.381]], "sites_fractional": [["In", 0.0145, 0.0211, 0.477], ["In", 0.2408, 0.2342, 0.4666], ["In", 0.0121, 0.4911, 0.452], ["In", 0.244, 0.7666, 0.4565], ["In", 0.5098, 0.9021, 0.487], ["In", 0.771, 0.2624, 0.4548], ["In", 0.5038, 0.5036, 0.4777], ["In", 0.7989, 0.8061, 0.4603], ["P", 0.1455, 0.3689, 0.4142], ["As", 0.3827, 0.1023, 0.4274], ["P", 0.1134, 0.8904, 0.4181], ["As", 0.3778, 0.6206, 0.4227], ["P", 0.6127, 0.3766, 0.4243], ["As", 0.8846, 0.1116, 0.4161], ["P", 0.6258, 0.8649, 0.4211], ["As", 0.8823, 0.6366, 0.4168], ["In", 0.0068, 0.2487, 0.3714], ["In", 0.2494, 0.0071, 0.3734], ["In", 0.0107, 0.7564, 0.3695], ["In", 0.2534, 0.5045, 0.37], ["In", 0.4909, 0.2398, 0.3763], ["In", 0.7421, 0.9994, 0.3716], ["In", 0.5036, 0.7444, 0.3722], ["In", 0.7429, 0.5016, 0.374], ["P", 0.125, 0.125, 0.3246], ["As", 0.375, 0.375, 0.3246], ["P", 0.125, 0.625, 0.3246], ["As", 0.375, 0.875, 0.3246], ["P", 0.625, 0.125, 0.3246], ["As", 0.875, 0.375, 0.3246], ["P", 0.625, 0.625, 0.3246], ["As", 0.875, 0.875, 0.3246], ["In", 0.004, 0.0, 0.2782], ["In", 0.246, 0.25, 0.2782], ["In", 0.004, 0.5, 0.2782], ["In", 0.246, 0.75, 0.2782], ["In", 0.504, 0.0, 0.2782], ["In", 0.746, 0.25, 0.2782], ["In", 0.504, 0.5, 0.2782], ["In", 0.746, 0.75, 0.2782], ["P", 0.125, 0.375, 0.2318], ["As", 0.375, 0.125, 0.2318], ["P", 0.125, 0.875, 0.2318], ["As", 0.375, 0.625, 0.2318], ["P", 0.625, 0.375, 0.2318], ["As", 0.875, 0.125, 0.2318], ["P", 0.625, 0.875, 0.2318], ["As", 0.875, 0.625, 0.2318], ["In", 0.004, 0.25, 0.1855], ["In", 0.246, 0.0, 0.1855], ["In", 0.004, 0.75, 0.1855], ["In", 0.246, 0.5, 0.1855], ["In", 0.504, 0.25, 0.1855], ["In", 0.746, 0.0, 0.1855], ["In", 0.504, 0.75, 0.1855], ["In", 0.746, 0.5, 0.1855], ["P", 0.125, 0.125, 0.1391], ["As", 0.375, 0.375, 0.1391], ["P", 0.125, 0.625, 0.1391], ["As", 0.375, 0.875, 0.1391], ["P", 0.625, 0.125, 0.1391], ["As", 0.875, 0.375, 0.1391], ["P", 0.625, 0.625, 0.1391], ["As", 0.875, 0.875, 0.1391], ["In", 0.0047, 0.0013, 0.0903], ["In", 0.2531, 0.2429, 0.0945], ["In", 0.9953, 0.5074, 0.0905], ["In", 0.2417, 0.7466, 0.0892], ["In", 0.5028, 0.0037, 0.0953], ["In", 0.7391, 0.2626, 0.0891], ["In", 0.5001, 0.507, 0.0903], ["In", 0.7518, 0.7411, 0.0917], ["P", 0.1171, 0.36, 0.0528], ["As", 0.391, 0.1354, 0.0455], ["P", 0.127, 0.8815, 0.0411], ["As", 0.3554, 0.6064, 0.0415], ["P", 0.632, 0.4033, 0.0387], ["As", 0.8766, 0.1379, 0.041], ["P", 0.6147, 0.8671, 0.053], ["As", 0.8718, 0.6265, 0.0352], ["In", 0.0468, 0.2246, 0.9974], ["In", 0.2789, 0.9977, 0.9989], ["In", 0.9806, 0.7862, 0.992], ["In", 0.2253, 0.4462, 0.9957], ["In", 0.4886, 0.2933, 0.9988], ["In", 0.7425, 0.9887, 0.0115], ["In", 0.4731, 0.7649, 0.0072], ["In", 0.713, 0.5546, 0.978], ["O", 0.6066, 0.0262, 0.5842], ["O", 0.1686, 0.2295, 0.8729], ["O", 0.3999, 0.8421, 0.8337], ["O", 0.0832, 0.8981, 0.8084], ["O", 0.0572, 0.6454, 0.7543], ["Y", 0.4722, 0.0052, 0.8047], ["Y", 0.349, 0.3917, 0.5708], ["O", 0.1249, 0.4757, 0.7198], ["O", 0.3183, 0.7932, 0.6875], ["Nb", 0.8487, 0.655, 0.878], ["O", 0.0851, 0.9351, 0.5266], ["O", 0.976, 0.6945, 0.8452], ["O", 0.0872, 0.2694, 0.6921], ["Y", 0.7057, 0.8275, 0.9332], ["O", 0.7051, 0.0637, 0.903], ["O", 0.7205, 0.6306, 0.5881], ["Y", 0.3337, 0.288, 0.7657], ["O", 0.3852, 0.0702, 0.9385], ["Y", 0.0327, 0.3664, 0.8842], ["O", 0.6988, 0.2551, 0.7466], ["O", 0.8265, 0.1904, 0.5108], ["O", 0.5917, 0.6838, 0.9687], ["O", 0.8058, 0.6662, 0.9357], ["O", 0.329, 0.6802, 0.9195], ["O", 0.5645, 0.2245, 0.9459], ["O", 0.5687, 0.6425, 0.7753], ["O", 0.8351, 0.0808, 0.5982], ["Y", 0.7209, 0.8858, 0.7494], ["Y", 0.3049, 0.0989, 0.6262], ["Y", 0.524, 0.1038, 0.7003], ["Y", 0.0236, 0.3567, 0.7558], ["O", 0.4598, 0.6282, 0.641], ["Nb", 0.9967, 0.5838, 0.6931], ["O", 0.2268, 0.3013, 0.6188], ["O", 0.5145, 0.4346, 0.6069], ["Y", 0.1349, 0.0972, 0.8308], ["Nb", 0.243, 0.8493, 0.8202], ["O", 0.9758, 0.0488, 0.859], ["O", 0.4908, 0.4051, 0.7473], ["O", 0.966, 0.6075, 0.5694], ["O", 0.8583, 0.9295, 0.5029], ["O", 0.9458, 0.1901, 0.7567], ["O", 0.9678, 0.2794, 0.5972], ["O", 0.7414, 0.3583, 0.6244], ["O", 0.6462, 0.5824, 0.5075], ["Nb", 0.2956, 0.9189, 0.7245], ["O", 0.291, 0.5337, 0.7877], ["O", 0.1918, 0.7348, 0.855], ["O", 0.0907, 0.1777, 0.4943], ["Y", 0.0651, 0.8623, 0.6484], ["O", 0.2563, 0.7836, 0.7659], ["O", 0.1341, 0.6891, 0.5025], ["O", 0.3148, 0.3257, 0.7007], ["Y", 0.7407, 0.0544, 0.5374], ["O", 0.456, 0.931, 0.7317], ["O", 0.4516, 0.3685, 0.8159], ["O", 0.8613, 0.5688, 0.658], ["Y", 0.8115, 0.1269, 0.856], ["O", 0.2817, 0.512, 0.663], ["Y", 0.74, 0.368, 0.6927], ["O", 0.349, 0.3521, 0.9656], ["O", 0.4562, 0.0051, 0.6466], ["O", 0.3797, 0.0164, 0.5678], ["O", 0.0774, 0.4609, 0.5168], ["Y", 0.7839, 0.7357, 0.6457], ["Nb", 0.5927, 0.3022, 0.6087], ["O", 0.8915, 0.9792, 0.7338], ["O", 0.4733, 0.5842, 0.8437], ["Nb", 0.1116, 0.594, 0.547], ["O", 0.4812, 0.1724, 0.7672], ["Y", 0.09, 0.1018, 0.7195], ["Y", 0.2737, 0.6725, 0.6273], ["O", 0.4941, 0.0303, 0.8722], ["O", 0.6078, 0.8955, 0.7994], ["Y", 0.3849, 0.8959, 0.9048], ["Y", 0.4714, 0.1523, 0.536], ["Nb", 0.5612, 0.0836, 0.9243], ["O", 0.2316, 0.5409, 0.5782], ["O", 0.1244, 0.9144, 0.7153], ["O", 0.4371, 0.2308, 0.5981], ["O", 0.4376, 0.528, 0.5353], ["O", 0.5872, 0.0541, 0.4995], ["Y", 0.4642, 0.4638, 0.681], ["Y", 0.9004, 0.4539, 0.6084], ["Y", 0.2393, 0.6267, 0.7259], ["Y", 0.0044, 0.8718, 0.872], ["O", 0.5587, 0.8291, 0.5447], ["O", 0.1692, 0.2068, 0.7735], ["Nb", 0.451, 0.5296, 0.7874], ["Y", 0.5052, 0.74, 0.6908], ["O", 0.3841, 0.7904, 0.5906], ["Y", 0.5251, 0.6577, 0.5762], ["Nb", 0.7765, 0.586, 0.5366], ["O", 0.1073, 0.3306, 0.9498], ["Nb", 0.5089, 0.9163, 0.598], ["O", 0.8408, 0.8837, 0.9757], ["O", 0.8899, 0.4758, 0.7291], ["O", 0.2852, 0.9916, 0.7833], ["O", 0.9322, 0.7396, 0.6937], ["O", 0.6514, 0.2535, 0.8394], ["Y", 0.9678, 0.2939, 0.5232], ["Y", 0.7343, 0.601, 0.75], ["Y", 0.9874, 0.8144, 0.7559], ["O", 0.5466, 0.7791, 0.8972], ["Y", 0.7329, 0.4157, 0.8692], ["O", 0.198, 0.9577, 0.6171], ["Y", 0.4999, 0.6062, 0.9135], ["O", 0.8496, 0.7075, 0.5116], ["O", 0.0496, 0.4734, 0.6488], ["O", 0.1245, 0.6777, 0.6718], ["O", 0.6408, 0.4832, 0.9232], ["Y", 0.246, 0.8877, 0.5555], ["O", 0.7196, 0.6203, 0.8497], ["O", 0.1388, 0.5324, 0.8864], ["O", 0.9014, 0.3696, 0.467], ["O", 0.3433, 0.8595, 0.4957], ["O", 0.8283, 0.8246, 0.8816], ["O", 0.8927, 0.5046, 0.8859], ["O", 0.9097, 0.835, 0.6123], ["O", 0.6842, 0.0404, 0.7114], ["O", 0.5734, 0.2667, 0.6683], ["Y", 0.2576, 0.2136, 0.9306], ["Nb", 0.1754, 0.6547, 0.9195], ["Y", 0.5773, 0.7446, 0.8313], ["O", 0.7615, 0.073, 0.7924], ["O", 0.2808, 0.0639, 0.6987], ["O", 0.594, 0.8111, 0.6294], ["O", 0.6422, 0.5135, 0.6988], ["O", 0.0207, 0.0612, 0.6547], ["O", 0.0499, 0.4178, 0.8171], ["Nb", 0.5951, 0.3103, 0.7906], ["O", 0.8668, 0.2886, 0.8744], ["O", 0.8343, 0.4442, 0.5438], ["Nb", 0.1866, 0.3768, 0.6674], ["O", 0.5977, 0.9669, 0.9621], ["O", 0.2289, 0.9603, 0.8669], ["Nb", 0.9186, 0.1614, 0.6326], ["O", 0.6844, 0.7518, 0.7051], ["O", 0.1357, 0.7485, 0.5841], ["Y", 0.1125, 0.5835, 0.8192], ["O", 0.349, 0.2849, 0.5151], ["O", 0.8209, 0.754, 0.7743], ["O", 0.6246, 0.2449, 0.5568], ["O", 0.1618, 0.1111, 0.973], ["Nb", 0.8097, 0.1189, 0.7413], ["O", 0.1552, 0.5866, 0.9692], ["O", 0.6778, 0.4419, 0.7969], ["O", 0.0649, 0.7734, 0.9301], ["O", 0.4182, 0.599, 0.727], ["O", 0.8416, 0.204, 0.6814], ["Y", 0.9651, 0.8159, 0.5496], ["O", 0.3635, 0.8623, 0.9724]]}, "definitions": "The barrier for holes is the channel's valence edge less the insulator's, and that for electrons is the insulator's conduction edge less the channel's. By our own rule, the glass's valence edge passes over one filled level for every 20 anions, which in oxides usually puts it 0.2 to 0.7 eV under the highest, and with nitrogen can put it further. Its conduction edge passes over up to as many empty levels that are spread over fewer than ten atoms.", "run_times": ["r²SCAN and HSE06 on the channel's crystal in our DFT code (8 atoms): 118 s on 16 vCPUs (AMD EPYC).", "melt, quench and vibrations of the glass with PET-MAD, 6 runs (101 atoms): 1,978 to 2,831 s each on 4 vCPUs (AMD EPYC).", "r²SCAN relaxation of the glass in our DFT code, 6 runs (101 atoms): 98 to 548 s each on 16 vCPUs (AMD EPYC, Intel Xeon).", "levels of the glass in our DFT code, once with HSE06 and twice with dielectric-dependent PBE0, 6 runs (101 atoms): 215 to 420 s each on 16 vCPUs (AMD EPYC, Intel Xeon).", "melt and quench of the insulator on the channel with PET-MAD, 10 runs (240 atoms): 745 to 1,573 s each on 16 vCPUs (AMD EPYC, Intel Xeon).", "r²SCAN relaxation of the stack in our DFT code, 10 runs (240 atoms): 264 to 1,631 s each on 16 vCPUs (AMD EPYC, Intel Xeon)."]}